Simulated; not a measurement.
{"material": "Al3Ir", "structure_type": "space group P6_3/mmc", "space_group": "P6_3/mmc (194)", "method": "Plane-wave PAW DFT, on a perfect, fully ordered crystal. r²SCAN, PBEsol and RPBE each relaxed it at 0 K within its space group, and searched its primitive cell for a lower electronic or magnetic state. Each keeps its own lattice. The main method is r²SCAN, whose lattice and moments any further method takes, with no such search. Spin–orbit coupling is left out unless it's named. Each film or square line is a flawless single crystal at 295 K, with the bulk's bands, and with walls that are assumed to scatter every electron diffusely. Grain boundaries, liners, surface states and confinement are left out, so the narrowest widths only show that model's limit. It's solved in the relaxation-time approximation, in which each state takes the transport time of the nearest patch of the Fermi surface in the bulk's full Boltzmann solution for scattering by phonons. A mean is over 192 evenly spread orientations, as for long grains in series.", "lab_check": "This model passed its lab check on elemental metals' films. With diffuse faces the main method differed from 16 measured rises in resistivity of thin single-crystal films, of 6 elemental metals and nearly all from one laboratory, by 39% on average (12 too low), where our limit for passing is 50%, and gave about half of the one magnet's. It differed from 12 less certain values by a factor of 1.5 on average. An earlier study of this model missed a stricter limit on more films. Lines are unchecked. No compound has a firm check.", "conventional_cell_by_method": {"r²SCAN": {"a_A": 4.2718, "c_A": 7.7455}, "PBEsol": {"a_A": 4.2681, "c_A": 7.7338}, "RPBE": {"a_A": 4.3211, "c_A": 7.8356}}, "primitive_cell_in_r²SCAN": {"vectors_A": [[4.2718, 0.0, 0.0], [-2.1359, 3.6995, 0.0], [0.0, 0.0, 7.7455]], "fractional_sites": [["Al", 0.0, 0.0, 0.25], ["Al", 0.0, 0.0, 0.75], ["Al", 0.3333, 0.6667, 0.5798], ["Al", 0.6667, 0.3333, 0.0798], ["Al", 0.6667, 0.3333, 0.4202], ["Al", 0.3333, 0.6667, 0.9202], ["Ir", 0.3333, 0.6667, 0.25], ["Ir", 0.6667, 0.3333, 0.75]]}, "doubts": ["Some of these results are doubtful; see the notes after them."], "largest_difference_from_a_fuller_solution_on_the_Cartesian_axes_at_5_to_20_nm_percent": {"r²SCAN": 1.2, "r²SCAN with spin–orbit coupling": 1.0}, "widths_nm": [2, 3, 4, 5, 7, 10, 15, 20, 30, 50], "mean_resistivity_uohm_cm": {"r²SCAN": {"bulk": 26.2, "film": [105.0, 83.8, 72.0, 64.4, 55.1, 47.5, 40.9, 37.4, 33.7, 30.6], "line": [202.0, 149.0, 122.0, 105.0, 84.2, 68.1, 54.9, 47.9, 40.7, 34.8]}, "r²SCAN with spin–orbit coupling": {"bulk": 30.5, "film": [113.0, 90.2, 77.8, 69.8, 60.1, 52.1, 45.3, 41.7, 37.9, 34.8], "line": [211.0, 157.0, 128.0, 111.0, 89.5, 72.9, 59.3, 52.2, 44.9, 38.9]}}, "least_and_most_of_the_orientations_tried_in_r²SCAN_uohm_cm": {"film": {"5 nm": [58.0, 69.0], "10 nm": [43.6, 53.1], "20 nm": [34.7, 43.2]}, "line": {"5 nm": [95.6, 117.0], "10 nm": [65.1, 71.6], "20 nm": [46.3, 53.0]}}, "by_top_face_in_r²SCAN_uohm_cm": {"(0001), with the current along [11-20]": {"film": {"5 nm": 69.0, "10 nm": 47.2, "20 nm": 35.1}, "line": {"5 nm": 113.0, "10 nm": 70.5, "20 nm": 47.3}}, "(0001), with the current at right angles to [11-20]": {"film": {"5 nm": 69.0, "10 nm": 47.2, "20 nm": 35.1}, "line": {"5 nm": 114.0, "10 nm": 70.0, "20 nm": 46.7}}, "(10-10), with the current along [-12-10]": {"film": {"5 nm": 62.6, "10 nm": 46.4, "20 nm": 36.2}, "line": {"5 nm": 113.0, "10 nm": 70.5, "20 nm": 47.3}}, "(10-10), with the current at right angles to [-12-10]": {"film": {"5 nm": 65.1, "10 nm": 51.8, "20 nm": 42.8}, "line": {"5 nm": 95.6, "10 nm": 69.9, "20 nm": 53.0}}, "(11-20), with the current along [1-100]": {"film": {"5 nm": 63.8, "10 nm": 46.0, "20 nm": 35.5}, "line": {"5 nm": 114.0, "10 nm": 70.0, "20 nm": 46.7}}, "(11-20), with the current at right angles to [1-100]": {"film": {"5 nm": 68.6, "10 nm": 53.1, "20 nm": 43.2}, "line": {"5 nm": 95.6, "10 nm": 69.9, "20 nm": 53.0}}, "(10-11), with the current along [-12-10]": {"film": {"5 nm": 65.7, "10 nm": 47.1, "20 nm": 36.1}, "line": {"5 nm": 114.0, "10 nm": 70.5, "20 nm": 47.3}}, "(10-11), with the current at right angles to [-12-10]": {"film": {"5 nm": 66.6, "10 nm": 50.5, "20 nm": 40.9}, "line": {"5 nm": 98.5, "10 nm": 69.1, "20 nm": 51.3}}}, "no_result": {"PBEsol": "Its harmonic phonons have imaginary modes, of up to 3.6i meV, beside which the resistivity has no converged value. With any such modes left out, the bulk's mean came to 26.5 µΩ cm at 295 K, which may be far off.", "RPBE": "Its harmonic phonons have imaginary modes, of up to 2.6i meV, beside which the resistivity has no converged value. With any such modes left out, the bulk's mean came to 29.4 µΩ cm at 295 K, which may be far off."}, "mean_resistivity_of_a_10_nm_line": {"range_across_methods_as_percent_of_their_mean": 6.8, "over_copper's_in_the_same_functional": {"r²SCAN": 8.39, "r²SCAN with spin–orbit coupling": 8.98}}, "mean_resistivity_of_a_5_nm_line": {"range_across_methods_as_percent_of_their_mean": 5.5, "over_copper's_in_the_same_functional": {"r²SCAN": 7.21, "r²SCAN with spin–orbit coupling": 7.62}}, "notes_on_the_results": {"doubts": ["Its lattice has imaginary harmonic phonons at 295 K in PBEsol and RPBE, of up to 3.6i meV. Whether the real crystal keeps this structure wasn't calculated."]}, "run_times": ["r²SCAN relaxation of the crystal, with a search for lower electronic states, in the DFT code (8 atoms): 66 s on 16 vCPUs (AMD EPYC).", "PBEsol relaxation of the crystal, with a search for lower electronic states, in the DFT code (8 atoms): 32 s on 32 vCPUs (AMD EPYC).", "RPBE relaxation of the crystal, with a search for lower electronic states, in the DFT code (8 atoms): 36 s on 32 vCPUs (AMD EPYC).", "r²SCAN phonons and phonon-limited resistivity, in the DFT code (8 atoms): 781 s on 32 vCPUs (AMD EPYC).", "PBEsol phonons and phonon-limited resistivity, in the DFT code (8 atoms): 404 s on 32 vCPUs (AMD EPYC).", "RPBE phonons and phonon-limited resistivity, in the DFT code (8 atoms): 1,615 s on 32 vCPUs (Intel Xeon).", "r²SCAN with spin–orbit coupling phonons and phonon-limited resistivity, in the DFT code (8 atoms): 3,345 s on 32 vCPUs (AMD EPYC)."]}